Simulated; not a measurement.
{"formula": "Zr5AuBi3", "space_group": "P6_3/mcm", "property": "relaxed structure and formation energy", "method": {"name": "r²SCAN", "program": "dft", "known_error": "On compounds other than oxides and halides in our tests, it missed measured formation enthalpies by 0.06 eV per atom and volumes by 1.6% on average. Its competing phases and elements may have used any of our builds. Put on one zero, their energies agreed within 0.13 meV per atom in nine of ten, but about one magnetic run in fifty ended in another state."}, "notes": ["A learned potential took the relaxation's first steps, and DFT finished it. No distortion of lower symmetry was looked for, except any that an order of spins or orbitals brings, so the crystal may be unstable against one.", "The values with spin–orbit coupling rest on a further run, with no atom moved. All the others leave it out. In our tests on four compounds of Pb, formation energies lay 0.12 eV per atom below measured enthalpies on average without the coupling, and 0.03 below with it.", "The hull is built from a list of measured and predicted phases of these elements, in the same method. Most of those were relaxed by a learned potential and then loosely by DFT, which in a few left the potential's cell as it was.", "In our tests the cohesive energies of 22 transition metals missed by 0.4 eV per atom on average, and a compound carries its elements' errors in proportion.", "Without spin–orbit coupling, which lowers free atoms of Tl, Pb, Bi and Po, the cohesive energy is too high.", "The states at the Fermi level are averaged over about 0.1 eV.", "A label such as Zr1 counts that element's sites, in the structure's order.", "The formation energy is relative to ω-Zr (lower in r²SCAN than its usual form), fcc Au and rhombohedral Bi.", "Our list of phases has no other structure of this formula, so none was compared."], "values": {"formation_energy_eV_per_atom": -0.552, "energy_above_hull_meV_per_atom": 0, "cohesive_energy_eV_per_atom": 4.85, "band_gap_eV": 0.0, "states_at_fermi_level_per_eV_per_atom": 0.4, "unenhanced_sommerfeld_coefficient_mJ_per_K2_per_mol_of_atoms": 0.94, "density_g_per_cm3": 10.43, "volume_Å3_per_atom": 22.64, "magnetic_order": "none", "formation_energy_with_spin_orbit_eV_per_atom": -0.524, "band_gap_with_spin_orbit_eV": 0.0, "states_at_fermi_level_with_spin_orbit_per_eV_per_atom": 0.41, "dimensions_of_bonding": 3, "is_polar": false, "nearest_neighbours_Å": {"Zr–Au": 2.84, "Zr–Zr": 2.98, "Zr–Bi": 3.04}, "neighbours": {"Zr1": "8 Zr (2 at 2.98 and 6 at 3.59 Å) and 6 Bi at 3.14 Å", "Zr2": "2 Au at 2.84 Å, 5 Bi (2 at 3.04, 1 at 3.06 and 2 at 3.14 Å) and 4 Zr at 3.59 Å", "Au": "6 Zr at 2.84 Å and 2 Au at 2.98 Å", "Bi": "9 Zr (2 at 3.04, 1 at 3.06 and 6 at 3.14 Å)"}, "shortest_distances_of_other_pairs_Å": {"Bi–Bi": 3.63, "Au–Bi": 3.72}, "lowest_mixture_of_other_formulas": [{"formula": "Zr10AuBi6", "space_group": "P-31m", "share_of_atoms": 0.744, "formation_energy_eV_per_atom": -0.479, "structure_is_by_analogy": true}, {"formula": "ZrBi", "space_group": "Cmcm", "share_of_atoms": 0.141, "formation_energy_eV_per_atom": -0.477, "structure_is_from": "the Materials Project"}, {"formula": "Zr7Au10", "space_group": "Cmce", "share_of_atoms": 0.115, "formation_energy_eV_per_atom": -0.652, "structure_is_by_analogy": true}], "energy_above_that_mixture_meV_per_atom": -53}, "structure": {"cell": {"a": 8.881, "c": 5.965}, "sites": [["Zr", "4d", "1/3", "2/3", 0], ["Zr", "6g", 0.2722, 0, 0.25], ["Au", "2b", 0, 0, 0], ["Bi", "6g", 0.6164, 0, 0.25]], "relaxed_in": "r²SCAN", "before_relaxation": {"source": "a guess, made by putting other elements into another crystal's structure, and relaxing or resizing it with learned potentials", "space_group": "P6_3/mcm", "cell": {"a": 8.89, "c": 5.988}, "sites": [["Zr", "4d", "1/3", "2/3", 0], ["Zr", "6g", 0.2742, 0, 0.25], ["Au", "2b", 0, 0, 0], ["Bi", "6g", 0.6166, 0, 0.25]]}}, "notes_on_the_results": {"notes": ["The relaxed crystal is itself among the listed phases, one built by analogy with a form of Zr₅CuBi₃.", "No lower state came from starting with parallel spins."]}, "run_times": {"relaxation_and_ground_state": ["The learned potential PET-MAD, first guess at the structure, which DFT may not use (18 atoms): 12 s on 4 vCPUs (AMD EPYC).", "r²SCAN single point, 4 runs (18 atoms): from 16 s (96 k-points, light settings) to 30 s (96 k-points, spin-polarised, light settings) on 4 vCPUs (Intel Xeon), summing to 91 s.", "r²SCAN single point (18 atoms, 324 k-points): 14 s on 16 vCPUs (AMD EPYC).", "r²SCAN relaxation, 2 runs (18 atoms, 4 steps): 12 s (175 k-points) and 17 s (324 k-points) on 16 vCPUs.", "r²SCAN single point with band energies (18 atoms, 175 k-points, bands at 78 k-points): 17 s on 16 vCPUs (AMD EPYC).", "r²SCAN single point with density of states (18 atoms, 80 k-points, 640-point k-mesh for the density of states): 13 s on 16 vCPUs (AMD EPYC).", "r²SCAN+SOC single point with density of states (18 atoms, 80 k-points, 640-point k-mesh for the density of states): 60 s on 16 vCPUs (AMD EPYC).", "Together these used 42 vCPU-minutes."]}}